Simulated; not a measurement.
{"material": "amorphous Hf₀.₇Si₀.₃O₂ on monolayer MoTe₂", "family": "amorphous insulators on monolayer channels", "design": {"channel": "MoTe2", "host": "Hf", "guest": "Si", "share": 0.3, "nitrogen": 0}, "what": "one periodic stack of amorphous Hf₀.₇Si₀.₃O₂ and monolayer MoTe₂, with two interfaces", "formula": "Hf33Mo12H8O98Si14Te24", "method": "A stack is periodic, with one perfect trigonal prismatic sheet of 12 formula units between the two faces of a film of the insulator. The film was melted and quenched alone by the learned potential PET-MAD, with every mass set to 25 u, and four hydrogens on each face, which extra anions balance (two H₂O in an oxide). Restraints kept it within 21 Å, the anions apart, and each hydrogen on an anion near its face. That potential, with D3's dispersion, laid the sheet on the film and set the stack's height. Then r²SCAN+rVV10 relaxed its atoms for up to about eight steps at Γ, and r²SCAN at one other k-point lined up the sheet and the film's middle by the potentials at their atoms. The insulator's edges are medians over 6 cells of the glass alone, which PET-MAD quenched and r²SCAN relaxed. They are from PBE0 with 1/ε∞ of exact exchange, in one snapshot of PET-MAD's zero-point and 300 K vibrations. The sheet is cut from the 2H crystal, as r²SCAN+rVV10 relaxes that. Its edges are the free sheet's in HSE06, each moved as spin–orbit coupling moves r²SCAN's. The code is our DFT code, but for the crystal, the spin–orbit shifts and the glass's ε∞, which are VASP's.", "check_against_measurements": {"summary": "This method failed its check, against 20 barriers for holes by photoemission on MoS₂ and WS₂ of one or more layers. A change of insulator was 1.31 eV off (root mean square), where 0.5 was allowed and predicting no change gives 1.28. The values were 1.0 eV off, and the worst, one each of TiO₂ and ZnO, 2.5 eV. Three changes of channel on silica were 0.95 eV off, against 0.57. Six conduction edges by internal photoemission were from 0.4 eV too low to 1.4 eV too high. These figures are from before hydrogen was tethered to the anions in the melt. The channel's gap, which the barrier for electrons subtracts, is unchecked, as are the density, the permittivity and the bonds.", "properties": {}}, "caveats": ["The barriers rest on the dipoles of the film's faces, which the potential and the assumed amount of hydrogen set, and the standard errors leave that out. The potential feels no long-range field, and nothing keeps a film unpolarised. So a stack's barriers are for the film's middle, between faces whose own can differ by 2 eV. An insulator that is grown on a sheet may meet it quite differently, and its screening of the sheet's gap isn't included.", "A stack has a gap if r²SCAN gives it over 0.3 eV at its one k-point. The others are averaged in, and the mean is unsound if they are the majority.", "By our own rule, a cell is partly crystallised if its cations' strongest Bragg peak is over half a perfect crystal's. Glassy ones have 0.15 to 0.4 of it, and some lie between.", "The hybrid's gaps of these glasses can miss those of real films by about 2 eV either way. Silica's is 9.9 eV against a measured 8.9 (Afanas'ev and Stesmans, 2000).", "The quick quench leaves defects in some films, such as molecules of water, or silicon with under four anions."], "this_stack": {"electron_barrier_ev": 1.806, "hole_barrier_ev": 3.721, "r2scan_gap_at_one_k_point_ev": 1.525}, "mean_of_all_stacks": {"electron_barrier_ev": 1.743, "hole_barrier_ev": 3.784, "percent_with_a_gap": 100.0}, "partly_crystallised": false, "strongest_bragg_peak_of_the_cations": 0.482, "closest_pair_across_without_hydrogen": {"atoms": "Te–O", "angstrom": 3.07}, "hydrogens_on_no_anion": 0, "oxygens_with_two_or_more_hydrogens": 0, "silicons_with_under_four_anions": 0, "quench_ps": 13.8, "structure_from_learned_potential": {"lattice_angstrom": [[12.271, 0.0, 0.0], [-6.135, 10.627, 0.0], [0.0, 0.0, 25.907]], "sites_fractional": [["Mo", 0.1615, 0.6719, 0.0589], ["Te", 0.8288, 0.3394, 0.99], ["Te", 0.8273, 0.3388, 0.1284], ["Mo", 0.3284, 0.0073, 0.0582], ["Te", 0.9951, 0.6724, 0.9897], ["Te", 0.9958, 0.6727, 0.1285], ["Mo", 0.1616, 0.1719, 0.0598], ["Te", 0.8286, 0.8392, 0.99], ["Te", 0.828, 0.8387, 0.1283], ["Mo", 0.3286, 0.5055, 0.059], ["Te", 0.9948, 0.1729, 0.9906], ["Te", 0.9948, 0.1724, 0.1289], ["Mo", 0.4957, 0.8389, 0.0581], ["Te", 0.1615, 0.5047, 0.9896], ["Te", 0.1622, 0.505, 0.1282], ["Mo", 0.4957, 0.3391, 0.0595], ["Te", 0.1606, 0.0056, 0.9895], ["Te", 0.1626, 0.0056, 0.1285], ["Mo", 0.6609, 0.6723, 0.0591], ["Te", 0.3282, 0.3369, 0.9906], ["Te", 0.3289, 0.3394, 0.1288], ["Mo", 0.8281, 0.0057, 0.0594], ["Te", 0.4945, 0.6709, 0.9889], ["Te", 0.4942, 0.6727, 0.1282], ["Mo", 0.6615, 0.172, 0.0588], ["Te", 0.3272, 0.8379, 0.9894], ["Te", 0.3304, 0.842, 0.1262], ["Mo", 0.8285, 0.5062, 0.0592], ["Te", 0.4957, 0.1734, 0.9892], ["Te", 0.495, 0.172, 0.1282], ["Mo", 0.9957, 0.8395, 0.0593], ["Te", 0.6615, 0.5057, 0.9897], ["Te", 0.6618, 0.5064, 0.1285], ["Mo", 0.9948, 0.3395, 0.0596], ["Te", 0.6623, 0.0057, 0.9892], ["Te", 0.6606, 0.005, 0.1281], ["O", 0.7626, 0.7386, 0.5384], ["O", 0.0065, 0.2404, 0.5514], ["O", 0.2161, 0.3289, 0.2712], ["O", 0.7886, 0.0004, 0.4992], ["O", 0.6589, 0.4456, 0.6098], ["O", 0.7013, 0.6391, 0.666], ["Hf", 0.7473, 0.1567, 0.6708], ["O", 0.2828, 0.3978, 0.5671], ["O", 0.7345, 0.804, 0.7628], ["O", 0.1057, 0.7443, 0.7991], ["O", 0.2104, 0.1165, 0.5933], ["Hf", 0.3981, 0.9054, 0.5659], ["O", 0.8057, 0.1694, 0.8037], ["Si", 0.2088, 0.8702, 0.3829], ["O", 0.3835, 0.1656, 0.4493], ["Hf", 0.2462, 0.5694, 0.5691], ["Hf", 0.6003, 0.4465, 0.6881], ["O", 0.4239, 0.9718, 0.6416], ["Hf", 0.6298, 0.5951, 0.589], ["O", 0.997, 0.0596, 0.4179], ["O", 0.5747, 0.9161, 0.5491], ["O", 0.247, 0.7142, 0.2288], ["O", 0.3791, 0.8158, 0.3101], ["O", 0.1027, 0.96, 0.8169], ["O", 0.9652, 0.0655, 0.7921], ["Si", 0.2946, 0.6816, 0.2822], ["O", 0.622, 0.0242, 0.422], ["O", 0.7803, 0.0222, 0.7095], ["O", 0.5899, 0.4317, 0.4178], ["O", 0.9296, 0.8604, 0.467], ["O", 0.3994, 0.4976, 0.3767], ["Hf", 0.653, 0.0598, 0.5013], ["O", 0.5802, 0.2934, 0.7366], ["O", 0.0075, 0.1239, 0.3067], ["O", 0.5238, 0.5274, 0.7376], ["O", 0.517, 0.5153, 0.5294], ["Hf", 0.041, 0.446, 0.6779], ["Si", 0.2994, 0.7286, 0.4545], ["O", 0.8395, 0.6638, 0.8261], ["O", 0.0636, 0.8233, 0.6269], ["O", 0.9792, 0.7329, 0.719], ["Hf", 0.2261, 0.6877, 0.7799], ["O", 0.1989, 0.1933, 0.7854], ["O", 0.0878, 0.3598, 0.8413], ["Hf", 0.1433, 0.9062, 0.7513], ["O", 0.4322, 0.1051, 0.2651], ["O", 0.3918, 0.8628, 0.7674], ["Hf", 0.7751, 0.9927, 0.7825], ["Si", 0.3696, 0.4536, 0.5143], ["O", 0.301, 0.7497, 0.5156], ["O", 0.2109, 0.103, 0.2864], ["O", 0.4111, 0.2331, 0.3414], ["O", 0.3418, 0.5674, 0.5041], ["O", 0.0514, 0.5245, 0.7544], ["O", 0.3637, 0.5989, 0.2795], ["O", 0.1067, 0.7351, 0.3648], ["O", 0.449, 0.2675, 0.6616], ["O", 0.8481, 0.8902, 0.6382], ["Hf", 0.7527, 0.9005, 0.5693], ["Hf", 0.4865, 0.8833, 0.3705], ["O", 0.8259, 0.6188, 0.4648], ["O", 0.0993, 0.1274, 0.8821], ["O", 0.5788, 0.7955, 0.3558], ["O", 0.6063, 0.9206, 0.8154], ["O", 0.7439, 0.5312, 0.7448], ["Hf", 0.977, 0.1073, 0.4985], ["Si", 0.0539, 0.9741, 0.4425], ["O", 0.2962, 0.4535, 0.7811], ["Si", 0.7998, 0.7286, 0.4775], ["O", 0.5484, 0.8154, 0.691], ["O", 0.4387, 0.7542, 0.4328], ["O", 0.3092, 0.6379, 0.7209], ["O", 0.9431, 0.4577, 0.4448], ["O", 0.3159, 0.0331, 0.7321], ["O", 0.7613, 0.3974, 0.5124], ["O", 0.2733, 0.9475, 0.5408], ["O", 0.248, 0.6011, 0.8378], ["Hf", 0.4674, 0.1275, 0.6904], ["Si", 0.1659, 0.2009, 0.3035], ["O", 0.0758, 0.3901, 0.3643], ["O", 0.466, 0.4857, 0.6411], ["Hf", 0.3115, 0.1128, 0.5183], ["Hf", 0.9578, 0.3387, 0.7909], ["O", 0.0809, 0.0038, 0.7031], ["Hf", 0.2519, 0.4565, 0.3281], ["O", 0.3175, 0.8572, 0.4189], ["Hf", 0.7649, 0.453, 0.4294], ["Hf", 0.3551, 0.498, 0.7089], ["Si", 0.4901, 0.9471, 0.8156], ["O", 0.7992, 0.0712, 0.6087], ["O", 0.1326, 0.0721, 0.4895], ["O", 0.8194, 0.1632, 0.3601], ["O", 0.1867, 0.6087, 0.4301], ["O", 0.7695, 0.2126, 0.5368], ["O", 0.5527, 0.554, 0.8437], ["O", 0.1419, 0.9366, 0.4128], ["Si", 0.9487, 0.1839, 0.6073], ["Si", 0.2371, 0.4635, 0.8357], ["O", 0.1974, 0.7809, 0.6998], ["Si", 0.059, 0.7244, 0.6691], ["Hf", 0.9152, 0.5955, 0.7802], ["O", 0.3976, 0.8806, 0.8657], ["Hf", 0.6789, 0.2392, 0.7789], ["O", 0.9509, 0.9963, 0.5599], ["O", 0.6847, 0.72, 0.4433], ["O", 0.6037, 0.0949, 0.7225], ["O", 0.2595, 0.312, 0.6866], ["Hf", 0.1028, 0.1808, 0.722], ["O", 0.1744, 0.5806, 0.3167], ["Hf", 0.4134, 0.3148, 0.4098], ["O", 0.0321, 0.1485, 0.6443], ["Si", 0.3372, 0.1058, 0.3102], ["O", 0.926, 0.2921, 0.6347], ["O", 0.8663, 0.5102, 0.365], ["Hf", 0.3341, 0.2958, 0.6153], ["O", 0.8378, 0.4076, 0.81], ["O", 0.5803, 0.0721, 0.3369], ["O", 0.3344, 0.7377, 0.6113], ["O", 0.5409, 0.0976, 0.8188], ["Hf", 0.9912, 0.2121, 0.3837], ["O", 0.6383, 0.2074, 0.631], ["O", 0.0106, 0.5814, 0.6521], ["Hf", 0.3919, 0.8131, 0.6838], ["O", 0.6936, 0.2604, 0.4132], ["Si", 0.0945, 0.0858, 0.8223], ["Hf", 0.7004, 0.7988, 0.6827], ["O", 0.3262, 0.3502, 0.4699], ["O", 0.2953, 0.9755, 0.3408], ["O", 0.19, 0.2543, 0.3629], ["Hf", 0.6285, 0.2887, 0.5639], ["O", 0.6162, 0.7504, 0.6068], ["O", 0.0457, 0.3098, 0.7298], ["O", 0.4449, 0.2643, 0.5586], ["Hf", 0.6835, 0.6297, 0.7898], ["O", 0.0724, 0.4952, 0.5489], ["Hf", 0.0409, 0.5489, 0.3777], ["O", 0.9624, 0.2454, 0.4569], ["O", 0.2002, 0.4879, 0.6441], ["O", 0.8288, 0.3046, 0.7201], ["Hf", 0.041, 0.975, 0.6238], ["O", 0.5178, 0.0957, 0.5307], ["Hf", 0.529, 0.6634, 0.4066], ["Hf", 0.9265, 0.3685, 0.5084], ["O", 0.3064, 0.4419, 0.885], ["Si", 0.6918, 0.1494, 0.3829], ["H", 0.3999, 0.026, 0.2472], ["H", 0.955, 0.098, 0.2764], ["H", 0.1798, 0.6426, 0.2117], ["H", 0.5498, 0.103, 0.3085], ["H", 0.1163, 0.213, 0.885], ["H", 0.3975, 0.4905, 0.8854], ["H", 0.3672, 0.9316, 0.8811], ["H", 0.4761, 0.5005, 0.8246]]}, "structure_after_r2scan": {"lattice_angstrom": [[12.271, 0.0, 0.0], [-6.135, 10.627, 0.0], [0.0, 0.0, 25.907]], "sites_fractional": [["Mo", 0.1169, 0.653, 0.0509], ["Te", 0.7866, 0.3225, 0.9834], ["Te", 0.7845, 0.3223, 0.1206], ["Mo", 0.2863, 0.9947, 0.0509], ["Te", 0.9526, 0.6553, 0.9811], ["Te", 0.954, 0.6556, 0.1215], ["Mo", 0.1153, 0.1511, 0.0531], ["Te", 0.7865, 0.8227, 0.9834], ["Te", 0.7867, 0.8218, 0.1201], ["Mo", 0.2865, 0.4909, 0.0524], ["Te", 0.9515, 0.1565, 0.9837], ["Te", 0.9511, 0.155, 0.1226], ["Mo", 0.4564, 0.8226, 0.0511], ["Te", 0.1196, 0.4871, 0.982], ["Te", 0.1204, 0.4905, 0.1216], ["Mo", 0.4569, 0.323, 0.0526], ["Te", 0.1184, 0.9896, 0.9816], ["Te", 0.1198, 0.9878, 0.1223], ["Mo", 0.6173, 0.653, 0.0518], ["Te", 0.2849, 0.3188, 0.9854], ["Te", 0.2866, 0.3216, 0.1212], ["Mo", 0.7847, 0.9909, 0.0523], ["Te", 0.4525, 0.6541, 0.9818], ["Te", 0.4535, 0.6565, 0.1219], ["Mo", 0.6169, 0.1525, 0.0517], ["Te", 0.2868, 0.8242, 0.9833], ["Te", 0.2872, 0.826, 0.1179], ["Mo", 0.7864, 0.4918, 0.0518], ["Te", 0.4545, 0.1582, 0.9814], ["Te", 0.4531, 0.1555, 0.1217], ["Mo", 0.9563, 0.8221, 0.0517], ["Te", 0.6197, 0.4889, 0.9818], ["Te", 0.6207, 0.4902, 0.1222], ["Mo", 0.9545, 0.3232, 0.0529], ["Te", 0.6201, 0.9892, 0.9813], ["Te", 0.6179, 0.988, 0.1219], ["O", 0.777, 0.7489, 0.5413], ["O", 0.024, 0.2544, 0.5568], ["O", 0.2303, 0.3345, 0.2765], ["O", 0.8095, 0.0222, 0.5034], ["O", 0.6759, 0.4531, 0.6127], ["O", 0.7167, 0.6476, 0.6686], ["Hf", 0.7559, 0.1654, 0.6738], ["O", 0.3113, 0.4245, 0.564], ["O", 0.7357, 0.8008, 0.7644], ["O", 0.1183, 0.7517, 0.7996], ["O", 0.218, 0.1328, 0.5927], ["Hf", 0.4211, 0.9169, 0.5681], ["O", 0.8087, 0.1646, 0.8044], ["Si", 0.1997, 0.8748, 0.3837], ["O", 0.3836, 0.1548, 0.4499], ["Hf", 0.2747, 0.582, 0.5648], ["Hf", 0.613, 0.4474, 0.6903], ["O", 0.4474, 0.9722, 0.6455], ["Hf", 0.6505, 0.6046, 0.592], ["O", 0.0007, 0.0731, 0.4231], ["O", 0.5967, 0.9323, 0.549], ["O", 0.2656, 0.7123, 0.2279], ["O", 0.3997, 0.826, 0.3085], ["O", 0.0996, 0.9625, 0.8151], ["O", 0.9683, 0.0691, 0.784], ["Si", 0.3135, 0.6886, 0.2828], ["O", 0.6459, 0.0229, 0.4218], ["O", 0.7452, 0.9942, 0.7093], ["O", 0.5964, 0.408, 0.4214], ["O", 0.9251, 0.8625, 0.4642], ["O", 0.4101, 0.5033, 0.3838], ["Hf", 0.6749, 0.0813, 0.5006], ["O", 0.5871, 0.2943, 0.7395], ["O", 0.0206, 0.135, 0.3125], ["O", 0.5368, 0.5245, 0.7387], ["O", 0.5442, 0.5141, 0.5314], ["Hf", 0.0848, 0.4757, 0.6826], ["Si", 0.2953, 0.7516, 0.4557], ["O", 0.8506, 0.6655, 0.8267], ["O", 0.0579, 0.8259, 0.6262], ["O", 0.9908, 0.739, 0.7204], ["Hf", 0.2389, 0.6941, 0.7894], ["O", 0.2045, 0.2015, 0.7893], ["O", 0.0971, 0.3511, 0.8372], ["Hf", 0.153, 0.9133, 0.7521], ["O", 0.4365, 0.1036, 0.2651], ["O", 0.4099, 0.8583, 0.7617], ["Hf", 0.7753, 0.9887, 0.7826], ["Si", 0.4014, 0.4619, 0.5125], ["O", 0.3213, 0.7587, 0.5172], ["O", 0.2174, 0.1043, 0.2896], ["O", 0.4206, 0.2284, 0.3426], ["O", 0.3938, 0.5854, 0.4925], ["O", 0.0554, 0.5274, 0.7615], ["O", 0.3828, 0.6054, 0.2826], ["O", 0.1068, 0.7356, 0.3651], ["O", 0.4574, 0.2702, 0.6627], ["O", 0.8547, 0.8979, 0.6421], ["Hf", 0.7665, 0.9146, 0.5721], ["Hf", 0.5148, 0.892, 0.3667], ["O", 0.823, 0.6222, 0.4631], ["O", 0.0727, 0.1186, 0.8794], ["O", 0.5839, 0.7862, 0.3631], ["O", 0.6097, 0.9139, 0.8187], ["O", 0.7575, 0.5323, 0.7451], ["Hf", 0.9966, 0.1226, 0.5035], ["Si", 0.0505, 0.9772, 0.4412], ["O", 0.3078, 0.4709, 0.7757], ["Si", 0.7985, 0.7321, 0.479], ["O", 0.5027, 0.7257, 0.6956], ["O", 0.4317, 0.7819, 0.4288], ["O", 0.2675, 0.6259, 0.7187], ["O", 0.9604, 0.4746, 0.45], ["O", 0.3306, 0.0371, 0.7374], ["O", 0.7791, 0.4127, 0.517], ["O", 0.2931, 0.9596, 0.5488], ["O", 0.2492, 0.5912, 0.8431], ["Hf", 0.4767, 0.1303, 0.6933], ["Si", 0.1788, 0.2056, 0.3084], ["O", 0.0981, 0.4038, 0.3684], ["O", 0.4866, 0.4959, 0.6401], ["Hf", 0.3186, 0.1165, 0.5206], ["Hf", 0.9617, 0.3383, 0.791], ["O", 0.1055, 0.0209, 0.7031], ["Hf", 0.2721, 0.4671, 0.3309], ["O", 0.2826, 0.8699, 0.4331], ["Hf", 0.7771, 0.4543, 0.4344], ["Hf", 0.3834, 0.5276, 0.7058], ["Si", 0.4941, 0.9403, 0.8134], ["O", 0.8154, 0.0875, 0.6129], ["O", 0.1369, 0.0634, 0.4897], ["O", 0.84, 0.1842, 0.3625], ["O", 0.1943, 0.6197, 0.4341], ["O", 0.7857, 0.2272, 0.5419], ["O", 0.5712, 0.5422, 0.847], ["O", 0.1216, 0.9446, 0.3991], ["Si", 0.9635, 0.204, 0.6129], ["Si", 0.2457, 0.458, 0.8324], ["O", 0.2108, 0.8029, 0.6939], ["Si", 0.0667, 0.7336, 0.6685], ["Hf", 0.9256, 0.5962, 0.7814], ["O", 0.3688, 0.8491, 0.8498], ["Hf", 0.6836, 0.2384, 0.7839], ["O", 0.9624, 0.0045, 0.5623], ["O", 0.6737, 0.7191, 0.4516], ["O", 0.6111, 0.0999, 0.7255], ["O", 0.2801, 0.3308, 0.6847], ["Hf", 0.1293, 0.2026, 0.7221], ["O", 0.196, 0.593, 0.3201], ["Hf", 0.4193, 0.3057, 0.4109], ["O", 0.0391, 0.1565, 0.649], ["Si", 0.343, 0.1016, 0.3108], ["O", 0.9461, 0.3131, 0.6412], ["O", 0.871, 0.4921, 0.3677], ["Hf", 0.3521, 0.3089, 0.615], ["O", 0.8413, 0.4056, 0.8137], ["O", 0.5996, 0.0948, 0.3427], ["O", 0.3527, 0.7441, 0.6097], ["O", 0.543, 0.088, 0.8217], ["Hf", 0.0086, 0.227, 0.3877], ["O", 0.6496, 0.216, 0.6344], ["O", 0.0281, 0.5906, 0.6543], ["Hf", 0.3846, 0.8012, 0.6837], ["O", 0.7167, 0.2507, 0.4326], ["Si", 0.0892, 0.0871, 0.8203], ["Hf", 0.6982, 0.7963, 0.6846], ["O", 0.3413, 0.3429, 0.475], ["O", 0.3009, 0.972, 0.3422], ["O", 0.206, 0.2573, 0.3683], ["Hf", 0.6438, 0.2969, 0.5662], ["O", 0.6274, 0.7605, 0.6083], ["O", 0.0605, 0.3225, 0.7298], ["O", 0.4578, 0.2676, 0.56], ["Hf", 0.6931, 0.6273, 0.7912], ["O", 0.1017, 0.5089, 0.5474], ["Hf", 0.0535, 0.554, 0.3797], ["O", 0.9826, 0.2633, 0.4615], ["O", 0.2301, 0.5034, 0.6393], ["O", 0.8308, 0.3018, 0.7262], ["Hf", 0.0473, 0.9843, 0.6268], ["O", 0.5362, 0.106, 0.5324], ["Hf", 0.51, 0.6634, 0.4223], ["Hf", 0.945, 0.3818, 0.5119], ["O", 0.3227, 0.4318, 0.8768], ["Si", 0.7111, 0.1568, 0.3889], ["H", 0.4096, 0.0255, 0.2472], ["H", 0.9661, 0.109, 0.2828], ["H", 0.2073, 0.6384, 0.2089], ["H", 0.578, 0.1314, 0.3137], ["H", 0.0807, 0.2012, 0.8821], ["H", 0.4077, 0.5, 0.8828], ["H", 0.3604, 0.8504, 0.8871], ["H", 0.495, 0.4686, 0.8353]]}, "definitions": "The barrier for holes is the channel's valence edge less the insulator's, and that for electrons is the insulator's conduction edge less the channel's. By our own rule, the glass's valence edge passes over one filled level for every 20 anions, which in oxides usually puts it 0.2 to 0.7 eV under the highest, and with nitrogen can put it further. Its conduction edge passes over up to as many empty levels that are spread over fewer than ten atoms.", "run_times": ["r²SCAN and HSE06 on the channel in our DFT code, 2 runs (3 to 12 atoms): 17 to 235 s each on 16 vCPUs (AMD EPYC, Intel Xeon).", "melt, quench and vibrations of the glass with PET-MAD, 6 runs (102 atoms): 1,969 to 2,621 s each on 4 vCPUs (AMD EPYC).", "r²SCAN relaxation of the glass in our DFT code, 6 runs (102 atoms): 174 to 953 s each on 16 vCPUs (AMD EPYC, Intel Xeon).", "levels of the glass in our DFT code, once with HSE06 and twice with dielectric-dependent PBE0, 6 runs (102 atoms): 341 to 704 s each on 16 vCPUs (AMD EPYC, Intel Xeon).", "melt and quench of the film with PET-MAD, 16 runs (153 atoms): 991 to 2,753 s each on 4 vCPUs (AMD EPYC, Intel Xeon).", "relaxation of the sheet on the film with PET-MAD and D3, 16 runs (189 atoms): 344 to 737 s each on 4 vCPUs (AMD EPYC, Intel Xeon).", "r²SCAN+rVV10 relaxation of the stack in our DFT code, 16 runs (189 atoms): 135 to 258 s each on 16 vCPUs (AMD EPYC, Intel Xeon)."]}